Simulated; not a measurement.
{"formula": "TaCrMn4", "space_group": "F-43m", "property": "electric field gradients and quadrupole couplings", "method": {"name": "r²SCAN", "program": "dft", "known_error": "In our tests on 74 crystals, none a known magnet or with a U, 83 quadrupole couplings lay typically 10% from the measured ones, but small ones can be far off, and in four salts with nearly degenerate d orbitals Fe's Mössbauer splittings were mostly 1.6 to 3 times too large."}, "notes": ["The gradients are for atoms at rest. Vzz is the tensor's principal value of largest size. A coupling is the size of eQVzz/h, for the isotope's tabulated quadrupole moment Q (Stone, IAEA, INDC(NDS)-0833, 2021).", "Spin–orbit coupling is left out, which can move the gradients at and beside Ta. In our tests it moved some heavy elements' by next to nothing, and Bi's in Bi₂Se₃ by over half.", "The gradients are those of the magnetic state, whose order, uneven filling of the orbitals or slight distortion can give a site a gradient or an asymmetry that the structure's symmetry forbids. Where it makes a site's atoms differ, the largest is given. An NQR line leaves out the hyperfine field of that order, which would split it.", "The remaining notes are on the crystal's structure and ground state.", "r²SCAN puts the magnetic metals Cr, Fe and Co too low in energy beside many of their compounds, so one that has been made can seem unstable, most of all where that element is among its competing phases.", "r²SCAN can give a metal moments that are too large, or that the real one lacks, and can choose the wrong order."], "caution": "Some of these results are doubtful; see the notes after them.", "values": {"sites": {"Ta": {"Vzz_1e21_V_per_m2": 0.4, "asymmetry": 0.0, "isotope": "181Ta", "quadrupole_coupling_size_MHz": 30.7, "highest_NQR_line_MHz": 6.58}, "Cr": {"Vzz_1e21_V_per_m2": 0.56, "asymmetry": 0.0, "isotope": "53Cr", "quadrupole_coupling_size_MHz": 2.02, "highest_NQR_line_MHz": 1.01}, "Mn": {"Vzz_1e21_V_per_m2": -2.26, "asymmetry": 0.7, "Vzz_axis": "at 46° to its shortest bond (to Mn)", "isotope": "55Mn", "quadrupole_coupling_size_MHz": 18.0, "highest_NQR_line_MHz": 5.01}}}, "structure": {"cell": {"a": 6.906}, "sites": [["Ta", "4a", 0, 0, 0], ["Cr", "4c", 0.25, 0.25, 0.25], ["Mn", "16e", 0.624, 0.624, 0.624]], "relaxed_in": "r²SCAN", "starting_structure": "a calculated one from the Alexandria database"}, "ground_state": {"method": "r²SCAN", "program": "dft", "energy_above_hull_meV_per_atom": 156, "magnetic_order": "antiferromagnetic"}, "notes_on_the_results": {"notes": ["By Löwdin's projections, Mn's d orbitals hold 5.82 electrons, and dxy + dx²−y² − (dxz + dyz)/2 − dz² is −0.09, with z along the axis of Vzz. These counts move charge from anions to cations, so they compare only between sites with like neighbours, and to about 0.03 electron. A positive imbalance makes Vzz more positive, but uneven p orbitals, which aren't counted, often outweigh it.", "At Ta and Cr, a coarser mesh of k-points may change the gradient by up to a quarter, or by 0.04 × 10²¹ V/m² where it is small.", "The remaining notes are on the crystal's structure and ground state.", "In its magnetic order, a distortion strains the crystal by up to 0.4% and shifts atoms by up to 0.05 Å, which is averaged out in the structure that is given."]}, "run_times": {"this_property": ["r²SCAN single point with electric field gradients, 2 runs (12 atoms, spin-polarised): 18 s (490 k-points) and 41 s (1,134 k-points) on 16 vCPUs.", "r²SCAN single point (12 atoms, 490 k-points, spin-polarised): 47 s on 16 vCPUs (Intel Xeon).", "Together these used 28 vCPU-minutes."]}}